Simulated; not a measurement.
{"formula": "W4Mo5Cr", "space_group": "P4/mmm", "property": "plasma frequency and Fermi velocity", "method": {"name": "r²SCAN", "program": "The DFT code and BoltzTraP2 26.3.1", "known_error": "In our tests on 28 metals, its plasma frequencies missed the measured ones by 13% in the median and were mostly too high, most of all in the magnets Fe and FeSn, at 1.7 and 2.6 times the measured."}, "notes": ["BoltzTraP2 interpolated the bands from 5865 irreducible k-points. The sums over the Fermi surface are at 300 K, without spin–orbit coupling. The plasma frequency is Drude's, unscreened. All electrons are taken to have one mean free path λ, which isn't calculated. Correlations that make electrons heavier are left out.", "The remaining notes are on the crystal's structure and ground state.", "r²SCAN puts the magnetic metals Cr, Fe and Co too low in energy beside many of their compounds, so one that has been made can seem unstable, most of all where that element is among its competing phases."], "values": {"plasma_frequency_eV": 6.76, "rms_fermi_velocity_1e5_m_per_s": 7.35, "resistivity_times_mean_free_path_1e-16_ohm_m2": 8.5, "lowest_plasma_frequency_eV": 6.59, "highest_plasma_frequency_eV": 6.85, "resistivity_times_mean_free_path_along_best_axis_1e-16_ohm_m2": 8.32, "resistivity_times_mean_free_path_along_worst_axis_1e-16_ohm_m2": 8.88}, "structure": {"cell": {"a": 3.135, "c": 15.633}, "sites": [["W", "2g", 0, 0, 0.1016], ["W", "2g", 0, 0, 0.3047], ["Mo", "1c", 0.5, 0.5, 0], ["Mo", "2h", 0.5, 0.5, 0.2031], ["Mo", "2h", 0.5, 0.5, 0.4058], ["Cr", "1b", 0, 0, 0.5]], "relaxed_in": "r²SCAN", "starting_structure": "a calculated one from the Alexandria database"}, "ground_state": {"method": "r²SCAN", "program": "dft", "energy_above_hull_meV_per_atom": 61, "magnetic_order": "none"}, "notes_on_the_results": {"notes": ["The plasma frequency is 6.85 eV in the ab plane and 6.59 along c, with a root mean square of 6.76. On their own k-mesh, these sums have 0.50 states per eV and atom at the Fermi level.", "The resistivity times λ is 8.32 × 10⁻¹⁶ Ω m² in the ab plane and 8.88 along c, with a harmonic mean of 8.50."]}, "run_times": {"this_property": ["r²SCAN single point with band energies (10 atoms, 324 k-points, bands at 63 k-points): 20 s on 4 vCPUs (AMD EPYC).", "r²SCAN single point with band energies, 16 runs (10 atoms, 324 k-points): from 11 s (bands at 144 k-points) to 28 s (bands at 978 k-points) on 16 vCPUs (AMD EPYC), summing to 5.0 min.", "BoltzTraP2, band interpolation and Boltzmann transport, 5 runs (10 atoms): from 11 s (10 bands, 63 irreducible k-points) to 50 s (12 bands, 2,189 irreducible k-points) on 4 vCPUs (AMD EPYC), summing to 1.8 min.", "BoltzTraP2, band interpolation and Boltzmann transport (10 atoms, 12 bands, 5,865 irreducible k-points): 3.1 min on 32 vCPUs (AMD EPYC).", "Together these used 3.1 vCPU-hours."]}}